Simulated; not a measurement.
{"formula": "C6H4Au2Cl6N2S2", "space_group": "C2/c", "property": "electric field gradients and quadrupole couplings", "method": {"name": "r²SCAN+rVV10", "program": "dft", "known_error": "These runs use's own PAW data, which differ from the ground state's."}, "notes": ["The gradients are for atoms at rest. Vzz is the tensor's principal value of largest size. A coupling is the size of eQVzz/h, for the isotope's tabulated quadrupole moment Q (Stone, IAEA, INDC(NDS)-0833, 2021). A site's number counts its element's sites in the structure's order.", "Spin–orbit coupling is left out, which can move the gradients at and beside Au. In our tests it moved some heavy elements' by next to nothing, and Bi's in Bi₂Se₃ by over half.", "Our tests had no ²H, and no ¹⁴N in a molecule. Where water or a CH₃, NH₃ or NH₄ group turns, a measured coupling is an average, and can be far smaller."], "caution": "The crystal's structure or ground state is in some doubt; see the notes after the results.", "structure": {"cell": {"a": 9.18, "b": 16.217, "c": 10.536, "beta": 94.53}, "sites": [["Au", "4c", 0.25, 0.25, 0], ["Au", "4e", 0, 0.2428, 0.25], ["C", "8f", 0.0737, 0.0702, 0.2788], ["C", "8f", 0.1654, 0.0078, 0.3186], ["C", "8f", 0.2292, 0.3553, 0.648], ["N", "8f", 0.136, 0.1473, 0.2999], ["H", "8f", 0.1448, 0.0577, 0.8172], ["H", "8f", 0.1626, 0.3014, 0.6252], ["S", "8f", 0.1713, 0.4531, 0.62], ["Cl", "8f", 0.0314, 0.1882, 0.9336], ["Cl", "8f", 0.1501, 0.3768, 0.9508], ["Cl", "8f", 0.1661, 0.3407, 0.3154]], "relaxed_in": "r²SCAN+rVV10", "starting_structure": "a measured one from the Crystallography Open Database"}, "values": {"sites": {"Au1": {"Vzz_1e21_V_per_m2": 5.44, "asymmetry": 0.22, "Vzz_axis": "at 90° to its shortest bond (to Cl)", "isotope": "197Au", "quadrupole_coupling_size_MHz": 71.9, "highest_NQR_line_MHz": 36.2}, "Au2": {"Vzz_1e21_V_per_m2": 11.4, "asymmetry": 0.22, "Vzz_axis": "at 87° to its shortest bond (to N)", "isotope": "197Au", "quadrupole_coupling_size_MHz": 150, "highest_NQR_line_MHz": 75.7}, "C1": {"Vzz_1e21_V_per_m2": -2.1, "asymmetry": 0.32}, "C2": {"Vzz_1e21_V_per_m2": -2.54, "asymmetry": 0.12}, "C3": {"Vzz_1e21_V_per_m2": -2.88, "asymmetry": 0.48}, "N": {"Vzz_1e21_V_per_m2": 2.09, "asymmetry": 0.78, "isotope": "14N", "quadrupole_coupling_size_MHz": 1.03, "highest_NQR_line_MHz": 0.977}, "H1": {"Vzz_1e21_V_per_m2": 2.71, "asymmetry": 0.08, "isotope": "2H", "quadrupole_coupling_size_MHz": 0.187, "highest_NQR_line_MHz": 0.144}, "H2": {"Vzz_1e21_V_per_m2": 2.58, "asymmetry": 0.07, "isotope": "2H", "quadrupole_coupling_size_MHz": 0.179, "highest_NQR_line_MHz": 0.137}, "S": {"Vzz_1e21_V_per_m2": 15.8, "asymmetry": 0.21, "isotope": "33S", "quadrupole_coupling_size_MHz": 26.5, "highest_NQR_line_MHz": 13.4}, "Cl1": {"Vzz_1e21_V_per_m2": 29.0, "asymmetry": 0.1, "isotope": "35Cl", "quadrupole_coupling_size_MHz": 57.3, "highest_NQR_line_MHz": 28.7}, "Cl2": {"Vzz_1e21_V_per_m2": 29.0, "asymmetry": 0.08, "isotope": "35Cl", "quadrupole_coupling_size_MHz": 57.4, "highest_NQR_line_MHz": 28.7}, "Cl3": {"Vzz_1e21_V_per_m2": 30.4, "asymmetry": 0.06, "isotope": "35Cl", "quadrupole_coupling_size_MHz": 60.0, "highest_NQR_line_MHz": 30.0}}}, "ground_state": {"method": "r²SCAN+rVV10", "program": "dft", "energy_above_hull_meV_per_atom": 163, "magnetic_order": "none"}, "notes_on_the_results": {"notes": ["By Löwdin's projections in the DFT code, Au1's d orbitals hold 9.24 electrons, and dxy + dx²−y² − (dxz + dyz)/2 − dz² is −0.59, with z along the axis of Vzz; Au2's d orbitals hold 9.14 electrons, and dxy + dx²−y² − (dxz + dyz)/2 − dz² is −0.63, with z along the axis of Vzz. These counts move charge from anions to cations, so they compare only between sites with like neighbours, and to about 0.03 electron. A positive imbalance makes Vzz more positive, but uneven p orbitals, which aren't counted, often outweigh it.", "The gradient at Au1 and Au2 is less sure than the known error says. Those of linear gold(I) were 11 to 38% too small, and those of square-planar gold(III) up to 1.9 mm/s off, most of all where the measured one is near zero.", "The remaining notes are on the crystal's structure and ground state.", "In our tests on crystals of molecules, so narrow a gap in r²SCAN+rVV10 was typically 25 to 40% narrower than HSE06's."]}, "run_times": {"this_property": ["r²SCAN+rVV10 single point with electric field gradients (44 atoms, 60 k-points): 3.4 min on 4 vCPUs (Intel Xeon).", "r²SCAN+rVV10 single point (44 atoms, 60 k-points): 39 s on 16 vCPUs (AMD EPYC).", "Together these used 24 vCPU-minutes."]}}